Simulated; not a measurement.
{"formula": "Ba3Ti2O6", "space_group": "I4/mmm", "property": "optical response and colour of a metal", "method": {"name": "r²SCAN+U (U = 1.4 eV on Ti)", "program": "dft", "known_error": "In our tests on 21 metals, its reflectance near 633 nm missed the measured one by 4 percentage points in the median, but by 19 to 28 in copper, TiN and AuAl₂, and in an earlier test by 38 in VN."}, "notes": ["The spectrum is that of independent particles, without local fields or spin–orbit coupling. The free electrons' damping isn't calculated, but taken as 0.1 eV. The transitions between bands are smeared by 0.1 eV, and their lifetimes, which would smooth peaks and dips, are left out.", "A reflectance is a flat surface's at normal incidence, and the colour is that of its mirror reflection in daylight. They and ε are means over polarisations. The film is free-standing and has that mean ε, and the sunlight is AM1.5G. The sphere is far smaller than the wavelength, and a value for a range is a mean over photon energy.", "These are the figures of the magnetic order that is given, and can change much with that order. The plasma energy and colour can be far off if the moments are false.", "The lowest plasmon is taken as the first energy at which ε₁ rises through zero with an ε₂ under 2, or under 5 if that zero is sharp. The strongest peak of energy loss can lie far higher.", "The remaining notes are on the crystal's structure and ground state.", "r²SCAN+U can choose the wrong magnetic order, or give one to a crystal that really has none.", "A U can give moments to a compound with one d electron that really has none, as it does the metal SrVO₃, and VO₂, whose ions really pair."], "caution": "The crystal's structure or ground state is in some doubt; see the notes after the results.", "structure": {"cell": {"a": 4.019, "c": 21.571}, "sites": [["Ba", "2a", 0, 0, 0], ["Ba", "4e", 0, 0, 0.1819], ["Ti", "4e", 0, 0, 0.3992], ["O", "4e", 0, 0, 0.3107], ["O", "8g", 0, 0.5, 0.0922]], "relaxed_in": "r²SCAN+U (U = 1.4 eV on Ti)", "starting_structure": "a calculated one from the Alexandria database"}, "values": {"unscreened_plasma_energy_of_free_electrons_eV": 1.88, "least_unscreened_plasma_energy_over_polarisations_eV": 0.06, "polarisation_of_plasmon_and_onset": "across c", "lowest_plasmon_eV": 1.3, "interband_onset_eV": null, "width_of_clear_window_above_plasmon_eV": 0.0, "reflectance_percent": {"450 nm": 14, "550 nm": 15, "633 nm": 14, "650 nm": 13}, "permittivity_at_633_nm": {"ε1": 4.0, "ε2": 2.3}, "interband_ε2": {"0.5 eV": 5.3, "0.75 eV": 3.5, "1 eV": 3.6, "1.25 eV": 2.7, "1.5 eV": 1.9, "2 eV": 2.4, "3 eV": 1.4, "5 eV": 3.9}, "colour_CIELAB": {"L*": 45, "a*": -1, "b*": 1, "C*": 1}, "sunlight_absorbed_by_an_opaque_piece_percent": 79, "daylight_through_a_10_nm_film_percent": 80, "width_of_hyperbolic_range_eV": 0.43, "absorption_of_a_small_sphere_in_water_um2_per_um3": {"400 to 700 nm": 7.4, "700 to 1350 nm": 11}, "mean_interband_ε2_from_800_to_2500_nm": 3.2}, "ground_state": {"method": "r²SCAN+U", "program": "dft", "energy_above_hull_meV_per_atom": 58, "magnetic_order": "ferromagnetic", "kind_of_order_is_decided_in_this_method": false}, "notes_on_the_results": {"notes": ["The free electrons' plasma energy is 1.88 eV (2.3 across c and 0.1 along c). The plasmon is given for light polarised across c, where the crystal conducts best. With the transitions between bands, the lowest plasmon lies at 1.30 eV, where that polarisation's ε₁ rises through zero and ε₂, with the free electrons' part, is 1.6. By axis, the lowest plasmons are: 1.30 eV across c and none under 8 eV along c.", "Up to 8 eV, the mean ε₂ of the transitions between bands has local peaks of 5.1 at 0.5 eV, 2.4 at 2.0 eV and 5.0 at 5.3 eV. For light polarised across c, the ε₂ of the transitions between bands is already over 1 at 0.3 eV, the lowest energy that is looked at, so no onset is given. But it falls under 1 higher up. Counting only energies below 5 eV, it stays there longest from 1.38 eV, and that stretch ends at 3.95 eV. It is over 1 at the plasmon, so no clear window, in which it would stay under 1, opens there.", "At 633 nm, by axis, ε is 2.8 + 0.61i across c and 6.4 + 5.6i along c. Depending on the polarisation, it reflects 7% across c and 27% along c, a contrast of 20 points.", "Between 0.5 and 5 eV, a small sphere of it in water absorbs with its most prominent peak at 0.97 eV, where its cross-section for each volume is 18 μm² per μm³ and ε is −2.1 + 3.4i for the polarisation that absorbs most. The sphere's plasmon needs ε₁ near −3.5 and a small ε₂.", "From 0.3 eV, the lowest energy that is looked at, to 0.73 eV the crystal is hyperbolic: ε₁ is negative for one polarisation and positive for another, and in both larger in size than ε₂. The loss matters least at 0.30 eV, where ε is −40 + 20i across c and 8.8 + 0.06i along c. Its upper end is set by the negative ε₁, and just beyond it ε is −5.4 + 5.5i across c.", "The remaining notes are on the crystal's structure and ground state.", "The lowest calculated mixture of competing phases rests on the fitted energy of Ti, with which that metal's compounds are usually off by 0.1 eV for each of its atoms, and seldom by over 0.3. Alloys and other metal-rich compounds of Ti are left out in r²SCAN+U, and one of them might lower the mixture.", "The magnetic order is undecided, since the lowest states are too close to rank with confidence.", "The crystal comes out as a metal with its U, which suits insulators: a U favours moments, and an order of charges or orbitals that would open a gap can be missed."]}, "run_times": {"this_property": ["r²SCAN+U single point with independent-particle optics (11 atoms, 576 k-points, 125 bands, k·p interpolation between the k-points, spin-polarised): 44 s on 16 vCPUs (AMD EPYC)."]}}